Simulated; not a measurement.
{"material": "Mo(110) on W₂C(101) (ζ-Fe₂N structure)", "family": "metal films on conducting carbides and nitrides", "design": {"metal": "Mo(110)", "substrate": "W2C(101)"}, "interface": "Mo(110) on W₂C(101) (ζ-Fe₂N structure)", "metal_structure": "bcc", "model": "A clean film on a clean face, at 0 K. It is strained to a common cell with at least six of its atoms to a layer, and never to a smaller one or a multiple of that, even where the two lattices match, so it usually meets the face at many different sites. The work of adhesion is the work to part them, or twice the metal's surface energy if that is less. The contact angle follows from it by the Young–Dupré equation.", "method": "r²SCAN+rVV10 with PAW at 450 eV, in the DFT code. The learned potential PET-MAD searched for the face's reconstruction and the film's placing, and DFT relaxed the lowest that it found, with the ceramic's lower half held and the film's outer layers rigid. There is no dipole correction. Each material's crystal and surface energy, and an insulator's band edges, were calculated once beforehand, and aren't among this design's timed runs.", "check_against_measurements": {"summary": "The work of adhesion was compared with published wetting, mostly read at second hand (Samsonov 1980, Xiao 1996, Nicholas 1998, Frage 2002, and others). Nearly all is of liquid drops, whose works were divided by 0.78, the median ratio of the liquids' measured tensions to the calculated surface energies. Only six pairs on these crystals were scored, too few for a verdict. Changes between Ag, Cu, Co and Ni on TiN were 0.89 J/m² off, against 1.68 for predicting none. The one change of substrate was 2.7 J/m² off, against a single doubtful angle for Co on ZrN, so the least change is supported only for a change of metal. On TiN and TiC, Ag, Cu, Co and Sn came out 0.5 to 1.2 J/m² too high. Pairs that reacted in the laboratory or were disputed were left out, though some are allowed here, such as Co on TiC. The angle was not scored, and the height is unchecked. Those six are all on the rock salt structure. Two that were found later, Cu on Mo₂C and Ag on Ti₂SnC, were missed by 0.1 and 0.2 J/m². The second was calculated to wet fully, so its value is just twice silver's surface energy. The other structures are unchecked, as are films of Sb, Bi and compounds.", "properties": {"work of adhesion": {"bar": "missed, with an error in a change of 1.30 J/m² where at most 0.45 was allowed, on 4 independent changes where 8 were needed", "least_change_taken_as_resolved": "1.5 J/m²"}}}, "work_of_adhesion_J_per_m2": 4.81, "work_to_part_J_per_m2": 4.81, "work_to_part_before_sides_relax_J_per_m2": 5.77, "work_to_part_by_PET_MAD_J_per_m2": 4.31, "given_back_as_sides_relax_J_per_m2": {"film": 0.46, "ceramic": 0.5}, "contact_angle_degrees": 65, "metal_surface_energy_J_per_m2": 3.37, "ceramic_surface_energy_mean_of_both_faces_J_per_m2": 3.32, "first_layer_above_highest_ceramic_atom_angstrom": 1.57, "first_layer_to_nearest_ceramic_atom": {"Mo–W": {"least_angstrom": 2.44, "mean_angstrom": 2.74, "film_atoms": 12, "film_atoms_near_the_least": 7, "near_means_within_angstrom": 0.35}, "Mo–C": {"least_angstrom": 2.16, "mean_angstrom": 2.71, "film_atoms": 12, "film_atoms_near_the_least": 7, "near_means_within_angstrom": 0.35}}, "in_the_top_angstrom_of_a_cell_of_the_bare_face": "2 C and 4 W", "area_angstrom2": 85.1, "film_principal_strains": [0.0516, -0.0354], "angle_as_laid_between_film_shortest_in_plane_bond_and_face_shortest_repeat_degrees": 57.0, "k_mesh": [4, 2, 1], "crystals": ["W₂C is indexed in Pbcn, with a = 4.710 Å, b = 6.064 Å, c = 5.195 Å, as DFT relaxed it. It started from the Materials Project's entry mp-2034, which PET-MAD relaxed first."], "structure_relaxed_by_PET_MAD": {"cell_angstrom": [[0.0, 6.064, 0.0], [-14.025, 0.0, 0.0], [0.0, 0.0, 28.825]], "elements": ["W", "W", "W", "W", "C", "C", "C", "C", "W", "W", "W", "W", "W", "W", "W", "W", "C", "C", "C", "C", "W", "W", "W", "W", "W", "W", "W", "W", "C", "C", "C", "C", "W", "W", "W", "W", "W", "W", "W", "W", "C", "C", "C", "C", "W", "W", "W", "W", "W", "W", "W", "W", "C", "C", "C", "C", "W", "W", "W", "W", "W", "W", "W", "W", "C", "C", "C", "C", "W", "W", "W", "W", "Mo", "Mo", "Mo", "Mo", "Mo", "Mo", "Mo", "Mo", "Mo", "Mo", "Mo", "Mo", "Mo", "Mo", "Mo", "Mo", "Mo", "Mo", "Mo", "Mo", "Mo", "Mo", "Mo", "Mo", "Mo", "Mo", "Mo", "Mo", "Mo", "Mo", "Mo", "Mo", "Mo", "Mo", "Mo", "Mo", "Mo", "Mo", "Mo", "Mo", "Mo", "Mo", "Mo", "Mo", "Mo", "Mo", "Mo", "Mo"], "positions_angstrom": [[-6.372, 2.267, 5.741], [-13.385, 2.267, 5.741], [-6.339, 5.299, 5.764], [-13.352, 5.299, 5.764], [-1.356, 5.298, 5.712], [-8.369, 5.298, 5.712], [-4.879, 3.778, 5.5], [-11.891, 3.778, 5.5], [-3.344, 5.158, 6.175], [-10.357, 5.158, 6.175], [-3.362, 2.391, 6.168], [-10.374, 2.391, 6.168], [-1.201, 3.766, 7.194], [-8.213, 3.766, 7.194], [-1.197, 0.742, 7.227], [-8.21, 0.742, 7.227], [-3.292, 0.749, 7.456], [-10.305, 0.749, 7.456], [-8.389, 2.243, 5.686], [-1.377, 2.243, 5.686], [-5.376, 0.762, 7.699], [-12.389, 0.762, 7.699], [-5.358, 3.75, 7.8], [-12.371, 3.75, 7.8], [-3.115, 2.262, 8.934], [-10.128, 2.262, 8.934], [-3.112, 5.309, 8.939], [-10.125, 5.309, 8.939], [-1.658, 3.768, 9.224], [-8.67, 3.768, 9.224], [-5.175, 5.33, 9.216], [-12.188, 5.33, 9.216], [-0.227, 5.319, 9.477], [-7.24, 5.319, 9.477], [-0.185, 2.287, 9.523], [-7.198, 2.287, 9.523], [-5.066, 3.732, 10.619], [-12.038, 3.777, 10.685], [-5.014, 0.713, 10.727], [-12.0, 0.742, 10.731], [-0.076, 0.761, 10.939], [-7.113, 0.736, 10.98], [-3.599, 2.285, 11.006], [-10.599, 2.28, 11.059], [-2.174, 0.755, 11.202], [-9.2, 0.727, 11.285], [-2.104, 3.787, 11.266], [-9.138, 3.768, 11.291], [-7.008, 2.232, 12.492], [-14.007, 2.346, 12.347], [-6.955, 5.274, 12.469], [-13.952, 5.35, 12.403], [-2.005, 5.321, 12.717], [-9.031, 5.282, 12.792], [-5.516, 3.74, 12.636], [-12.506, 3.795, 12.735], [-4.094, 5.308, 12.863], [-11.11, 5.332, 13.107], [-4.007, 2.299, 13.062], [-11.042, 2.29, 13.152], [-1.96, 3.785, 14.195], [-8.848, 3.648, 14.149], [-1.882, 0.775, 14.13], [-8.905, 0.789, 14.186], [-0.518, 2.368, 14.427], [-7.394, 2.164, 14.966], [-3.869, 0.673, 14.438], [-10.945, 0.642, 14.772], [-5.877, 0.629, 14.569], [-13.046, 0.932, 14.533], [-5.942, 3.716, 14.661], [-13.224, 4.029, 14.694], [-10.405, 1.961, 16.401], [-12.588, 3.361, 16.951], [-5.741, 2.092, 16.801], [-8.067, 3.526, 16.694], [-10.238, 5.004, 16.336], [-12.639, 0.245, 16.836], [-0.982, 2.112, 16.53], [-3.392, 3.584, 16.62], [-5.724, 5.108, 16.801], [-7.991, 0.547, 16.664], [-1.082, 5.168, 16.53], [-3.469, 0.565, 16.522], [-10.329, 0.473, 18.805], [-12.692, 1.947, 18.96], [-5.682, 0.521, 18.926], [-8.078, 2.014, 18.887], [-10.327, 3.518, 18.861], [-12.7, 4.999, 18.964], [-1.037, 0.503, 18.822], [-3.33, 2.035, 18.815], [-5.699, 3.549, 18.926], [-8.07, 5.053, 18.881], [-1.042, 3.539, 18.829], [-3.331, 5.065, 18.818], [-10.369, 2.005, 21.102], [-12.706, 3.521, 21.102], [-5.694, 2.005, 21.102], [-8.031, 3.521, 21.102], [-10.369, 5.037, 21.102], [-12.706, 0.489, 21.102], [-1.019, 2.005, 21.102], [-3.356, 3.521, 21.102], [-5.694, 5.037, 21.102], [-8.031, 0.489, 21.102], [-1.019, 5.037, 21.102], [-3.356, 0.489, 21.102], [-10.369, 0.489, 23.324], [-12.706, 2.005, 23.324], [-5.694, 0.489, 23.324], [-8.031, 2.005, 23.324], [-10.369, 3.521, 23.324], [-12.706, 5.037, 23.324], [-1.019, 0.489, 23.324], [-3.356, 2.005, 23.324], [-5.694, 3.521, 23.324], [-8.031, 5.037, 23.324], [-1.019, 3.521, 23.324], [-3.356, 5.037, 23.324]]}, "structure_relaxed_by_DFT": {"cell_angstrom": [[0.0, 6.064, 0.0], [-14.025, 0.0, 0.0], [0.0, 0.0, 28.825]], "elements": ["W", "W", "W", "W", "C", "C", "C", "C", "W", "W", "W", "W", "W", "W", "W", "W", "C", "C", "C", "C", "W", "W", "W", "W", "W", "W", "W", "W", "C", "C", "C", "C", "W", "W", "W", "W", "W", "W", "W", "W", "C", "C", "C", "C", "W", "W", "W", "W", "W", "W", "W", "W", "C", "C", "C", "C", "W", "W", "W", "W", "W", "W", "W", "W", "C", "C", "C", "C", "W", "W", "W", "W", "Mo", "Mo", "Mo", "Mo", "Mo", "Mo", "Mo", "Mo", "Mo", "Mo", "Mo", "Mo", "Mo", "Mo", "Mo", "Mo", "Mo", "Mo", "Mo", "Mo", "Mo", "Mo", "Mo", "Mo", "Mo", "Mo", "Mo", "Mo", "Mo", "Mo", "Mo", "Mo", "Mo", "Mo", "Mo", "Mo", "Mo", "Mo", "Mo", "Mo", "Mo", "Mo", "Mo", "Mo", "Mo", "Mo", "Mo", "Mo"], "positions_angstrom": [[-6.372, 2.267, 5.741], [-13.385, 2.267, 5.741], [-6.339, 5.299, 5.764], [-13.352, 5.299, 5.764], [-1.356, 5.298, 5.712], [-8.369, 5.298, 5.712], [-4.879, 3.778, 5.5], [-11.891, 3.778, 5.5], [-3.344, 5.158, 6.175], [-10.357, 5.158, 6.175], [-3.362, 2.391, 6.168], [-10.374, 2.391, 6.168], [-1.201, 3.766, 7.194], [-8.213, 3.766, 7.194], [-1.197, 0.742, 7.227], [-8.21, 0.742, 7.227], [-3.292, 0.749, 7.456], [-10.305, 0.749, 7.456], [-8.389, 2.243, 5.686], [-1.377, 2.243, 5.686], [-5.376, 0.762, 7.699], [-12.389, 0.762, 7.699], [-5.358, 3.75, 7.8], [-12.371, 3.75, 7.8], [-3.115, 2.262, 8.934], [-10.128, 2.262, 8.934], [-3.112, 5.309, 8.939], [-10.125, 5.309, 8.939], [-1.658, 3.768, 9.224], [-8.67, 3.768, 9.224], [-5.175, 5.33, 9.216], [-12.188, 5.33, 9.216], [-0.227, 5.319, 9.477], [-7.24, 5.319, 9.477], [-0.185, 2.287, 9.523], [-7.198, 2.287, 9.523], [-5.046, 3.723, 10.608], [-12.026, 3.766, 10.676], [-5.005, 0.715, 10.729], [-12.002, 0.732, 10.755], [-0.076, 0.76, 10.93], [-7.106, 0.729, 10.958], [-3.586, 2.278, 11.022], [-10.594, 2.272, 11.066], [-2.171, 0.757, 11.22], [-9.194, 0.725, 11.278], [-2.107, 3.78, 11.258], [-9.141, 3.767, 11.286], [-7.02, 2.272, 12.4], [-14.023, 2.362, 12.33], [-6.952, 5.297, 12.461], [-13.963, 5.344, 12.402], [-1.994, 5.323, 12.703], [-9.018, 5.291, 12.784], [-5.524, 3.755, 12.6], [-12.513, 3.793, 12.701], [-4.076, 5.317, 12.849], [-11.094, 5.342, 13.055], [-4.016, 2.328, 13.08], [-11.018, 2.322, 13.17], [-1.939, 3.784, 14.175], [-8.822, 3.632, 14.128], [-1.895, 0.773, 14.136], [-8.886, 0.809, 14.163], [-0.502, 2.343, 14.418], [-7.384, 2.138, 15.053], [-3.887, 0.667, 14.432], [-10.93, 0.633, 14.746], [-5.899, 0.62, 14.521], [-13.038, 0.886, 14.454], [-5.971, 3.692, 14.626], [-13.235, 3.99, 14.67], [-10.382, 1.959, 16.438], [-12.532, 3.372, 16.928], [-5.693, 2.072, 16.78], [-8.043, 3.498, 16.702], [-10.219, 5.022, 16.297], [-12.626, 0.261, 16.801], [-0.96, 2.103, 16.519], [-3.348, 3.546, 16.55], [-5.685, 5.082, 16.792], [-7.944, 0.512, 16.658], [-1.058, 5.174, 16.496], [-3.475, 0.537, 16.543], [-10.311, 0.452, 18.77], [-12.667, 1.929, 18.914], [-5.65, 0.506, 18.906], [-8.04, 2.001, 18.848], [-10.294, 3.504, 18.841], [-12.673, 4.985, 18.926], [-1.003, 0.488, 18.794], [-3.294, 2.026, 18.78], [-5.66, 3.534, 18.908], [-8.031, 5.042, 18.859], [-1.004, 3.526, 18.809], [-3.306, 5.054, 18.808], [-10.338, 1.995, 21.054], [-12.675, 3.511, 21.054], [-5.663, 1.995, 21.054], [-8.0, 3.511, 21.054], [-10.338, 5.027, 21.054], [-12.675, 0.479, 21.054], [-0.988, 1.995, 21.054], [-3.325, 3.511, 21.054], [-5.663, 5.027, 21.054], [-8.0, 0.479, 21.054], [-0.988, 5.027, 21.054], [-3.325, 0.479, 21.054], [-10.338, 0.479, 23.277], [-12.675, 1.995, 23.277], [-5.663, 0.479, 23.277], [-8.0, 1.995, 23.277], [-10.338, 3.511, 23.277], [-12.675, 5.027, 23.277], [-0.988, 0.479, 23.277], [-3.325, 1.995, 23.277], [-5.663, 3.511, 23.277], [-8.0, 5.027, 23.277], [-0.988, 3.511, 23.277], [-3.325, 5.027, 23.277]]}, "notes_on_the_results": {"warnings": ["The ceramic's top, from which the height is taken, is at its highest C, and 0.22 Å above the bare face's. Of the atoms in its outer 1 Å, 2 of 4 C have risen by 0.21 to 0.22 Å, 2 of 8 W have risen by 0.19 to 0.24 Å and 2 of 4 C have sunk by 0.10 to 0.42 Å. The rest have kept their heights within 0.1 Å."]}, "run_times": ["search of a film's placings with PET-MAD (120 atoms): 110 s on 16 vCPUs (AMD EPYC).", "r²SCAN+rVV10 relaxation of a slab, 5 runs (48 to 120 atoms): 36 to 532 s each on 16 vCPUs (AMD EPYC)."]}